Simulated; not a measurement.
{"formula": "C", "space_group": "P6/mmm", "property": "plasma frequency and Fermi velocity", "method": {"name": "r²SCAN+rVV10", "program": "The DFT code and BoltzTraP2 26.3.1", "known_error": "In our tests on 28 metals, its plasma frequencies missed the measured ones by 13% in the median and were mostly too high, most of all in the magnets Fe and FeSn, at 1.7 and 2.6 times the measured."}, "caution": "Some of these results are doubtful; see the notes after them.", "structure": {"cell": {"a": 2.455, "c": 3.548}, "sites": [["C", "2c", "1/3", "2/3", 0]], "relaxed_in": "r²SCAN+rVV10", "starting_structure": "a calculated one from the Alexandria database"}, "values": {"plasma_frequency_eV": null, "rms_fermi_velocity_1e5_m_per_s": null, "resistivity_times_mean_free_path_1e-16_ohm_m2": null}, "ground_state": {"method": "r²SCAN+rVV10", "program": "dft", "energy_above_hull_meV_per_atom": 12, "magnetic_order": "none"}, "notes_on_the_results": {"notes": ["BoltzTraP2 interpolated the bands from 13689 irreducible k-points. The sums over the Fermi surface are at 300 K, without spin–orbit coupling. The plasma frequency is Drude's, unscreened. All electrons are taken to have one mean free path λ, which isn't calculated. Correlations that make electrons heavier are left out. The figures below failed a check, so they are only a guide, and aren't given as values.", "The plasma frequency is 2.36 eV in the ab plane and 0.60 along c, with a root mean square of 1.96. The root-mean-square velocity is 9.04 × 10⁵ m/s. On their own k-mesh, these sums have 0.017 states per eV and atom at the Fermi level.", "The resistivity times λ is 80.0 × 10⁻¹⁶ Ω m² in the ab plane and 1200 along c, with a harmonic mean of 116. A product of over 999 isn't given as a value, since it is only rough, and the k-mesh's noise can make it far too low.", "With under 0.02 states per eV and atom at the Fermi level the sums are unsure, since the k-meshes may miss or misjudge such small pockets of carriers.", "The remaining notes are on the crystal's structure and ground state.", "The crystal's relaxation moved far from the starting structure.", "Another structure of this formula, a measured one (COD 1200018) in space group R-3m, lies 11 meV per atom below the crystal."]}, "run_times": {"this_property": ["r²SCAN+rVV10 single point with band energies, 7 runs (2 atoms, 2,816 k-points): from 4 s (bands at 320 k-points) to 7 s (bands at 1,862 k-points) on 4 vCPUs (AMD EPYC), summing to 35 s.", "r²SCAN+rVV10 single point with band energies, 4 runs (2 atoms, 2,816 k-points): from 5 s to 7 s (both of those: bands at 4,563 k-points) on 16 vCPUs (AMD EPYC), summing to 24 s.", "BoltzTraP2, band interpolation and Boltzmann transport, 3 runs (2 atoms, 2 bands): from 8 s (280 irreducible k-points) to 28 s (1,862 irreducible k-points) on 4 vCPUs (AMD EPYC), summing to 46 s.", "BoltzTraP2, band interpolation and Boltzmann transport, 2 runs (2 atoms, 2 bands): 2.6 min (4,959 irreducible k-points) and 23 min (13,689 irreducible k-points) on 32 vCPUs (AMD EPYC).", "Together these used 14 vCPU-hours."]}}